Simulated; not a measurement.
{"formula": "Zr3As2P", "space_group": "P-3m1", "property": "electric field gradients and quadrupole couplings", "method": {"name": "r²SCAN", "program": "dft", "known_error": "In our tests on 74 crystals, 83 quadrupole couplings of various elements lay typically 10% from the measured ones, and within 25% four times in five, though small ones can be far off."}, "notes": ["The gradients are for atoms at rest. Vzz is the tensor's principal value of largest size. A coupling is the size of eQVzz/h, for the isotope's tabulated quadrupole moment Q (Stone, IAEA, INDC(NDS)-0833, 2021). A site's number counts its element's sites in the structure's order."], "caution": "Some of these results are doubtful; see the notes after them.", "values": {"sites": {"Zr1": {"Vzz_1e21_V_per_m2": -0.05, "asymmetry": 0.0, "isotope": "91Zr", "quadrupole_coupling_size_MHz": 0.224, "highest_NQR_line_MHz": 0.067}, "Zr2": {"Vzz_1e21_V_per_m2": 0.14, "asymmetry": 0.0, "isotope": "91Zr", "quadrupole_coupling_size_MHz": 0.615, "highest_NQR_line_MHz": 0.184}, "As": {"Vzz_1e21_V_per_m2": -0.07, "asymmetry": 0.0, "Vzz_axis": "along c", "isotope": "75As", "quadrupole_coupling_size_MHz": 0.497, "highest_NQR_line_MHz": 0.249}, "P": {"Vzz_1e21_V_per_m2": 0.11, "asymmetry": 0.0}}}, "structure": {"cell": {"a": 3.816, "c": 9.383}, "sites": [["Zr", "1a", 0, 0, 0], ["Zr", "2d", "1/3", "2/3", 0.3481], ["As", "2d", "1/3", "2/3", 0.8296], ["P", "1b", 0, 0, 0.5]], "relaxed_in": "r²SCAN", "starting_structure": "a calculated one from the Open Quantum Materials Database"}, "ground_state": {"method": "r²SCAN", "program": "dft", "energy_above_hull_meV_per_atom": 88, "magnetic_order": "none"}, "notes_on_the_results": {"notes": ["At As, a coarser mesh of k-points changes the gradient by 39%.", "By Löwdin's projections, As's p orbital along the axis of Vzz holds 1.31 electrons, and the two across it 1.32 each on average. These counts move charge from anions to cations, so they compare only between sites with like neighbours, and to about 0.03 electron. In our tests an imbalance of under 0.2 electron followed the gradient poorly.", "At Zr1, Zr2 and P, a coarser mesh of k-points may change the gradient by up to a quarter, or by 0.04 × 10²¹ V/m² where it is small."]}, "run_times": {"this_property": ["r²SCAN single point with electric field gradients (6 atoms, 3,087 k-points): 17 s on 16 vCPUs (Intel Xeon).", "r²SCAN single point with electric field gradients (6 atoms, 2,023 k-points): 31 s on 4 vCPUs (Intel Xeon).", "r²SCAN single point (6 atoms, 882 k-points): 31 s on 4 vCPUs (Intel Xeon).", "Together these used 8.7 vCPU-minutes."]}}